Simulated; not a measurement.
{"formula": "Pt3In2Si", "space_group": "Cmcm", "property": "electric field gradients and quadrupole couplings", "method": {"name": "r²SCAN", "program": "dft", "known_error": "These runs use's own PAW data, which differ from the ground state's."}, "notes": ["The gradients are for atoms at rest. Vzz is the tensor's principal value of largest size. A coupling is the size of eQVzz/h, for the isotope's tabulated quadrupole moment Q (Stone, IAEA, INDC(NDS)-0833, 2021). A site's number counts its element's sites in the structure's order.", "Spin–orbit coupling is left out, which can move the gradients at and beside Pt and In. In our tests it moved some heavy elements' by next to nothing, and Bi's in Bi₂Se₃ by over half."], "caution": "Some of these results are doubtful; see the notes after them.", "values": {"sites": {"Pt1": {"Vzz_1e21_V_per_m2": -27.1, "asymmetry": 0.08, "Vzz_axis": "towards a neighbouring Pt"}, "Pt2": {"Vzz_1e21_V_per_m2": -23.4, "asymmetry": 0.5, "Vzz_axis": "at 53° to its shortest bond (to Si)"}, "In": {"Vzz_1e21_V_per_m2": -11.0, "asymmetry": 0.01, "isotope": "115In", "quadrupole_coupling_size_MHz": 206, "highest_NQR_line_MHz": 34.4}, "Si": {"Vzz_1e21_V_per_m2": 2.7, "asymmetry": 0.39}}}, "structure": {"cell": {"a": 11.822, "b": 6.739, "c": 5.516}, "sites": [["Pt", "4a", 0, 0, 0], ["Pt", "8e", 0.3715, 0, 0], ["In", "8g", 0.1843, 0.1546, 0.25], ["Si", "4c", 0, 0.6965, 0.25]], "relaxed_in": "r²SCAN", "starting_structure": "a guess, made by putting other elements into another crystal's structure, and relaxing or resizing it with learned potentials"}, "ground_state": {"method": "r²SCAN", "program": "dft", "energy_above_hull_meV_per_atom": 0, "magnetic_order": "none"}, "notes_on_the_results": {"notes": ["By Löwdin's projections in the DFT code, Pt1's d orbitals hold 9.04 electrons, and dxy + dx²−y² − (dxz + dyz)/2 − dz² is +0.14, with z along the axis of Vzz; Pt2's d orbitals hold 9.02 electrons, and dxy + dx²−y² − (dxz + dyz)/2 − dz² is +0.11, with z along the axis of Vzz. These counts move charge from anions to cations, so they compare only between sites with like neighbours, and to about 0.03 electron. A positive imbalance makes Vzz more positive, but uneven p orbitals, which aren't counted, often outweigh it.", "The gradient at Pt1 and Pt2 is what is left of large parts that cancel.", "At In and Si, a coarser mesh of k-points may change the gradient by up to a quarter, or by 0.04 × 10²¹ V/m² where it is small.", "We haven't compared a gradient at Pt1 and Pt2 with measurement, so the known error doesn't cover it."]}, "run_times": {"this_property": ["r²SCAN single point with electric field gradients (12 atoms, 864 k-points): 35 s on 4 vCPUs (Intel Xeon).", "r²SCAN single point with electric field gradients on a coarser k-mesh as a check (12 atoms, 420 k-points): 27 s on 4 vCPUs (Intel Xeon).", "r²SCAN single point (12 atoms, 420 k-points): 17 s on 16 vCPUs (AMD EPYC).", "Together these used 8.7 vCPU-minutes."]}}